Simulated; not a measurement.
{"material": "amorphous SiO₂/largely crystalline HfO₂ with an oxide layer of 50% Hg and 50% Sc", "family": "dipole layers between amorphous silica and largely crystalline hafnia", "design": {"dopant": "Sc", "codopant": "Hg", "share": 50}, "added_cations_1e14_per_cm2": {"Hg": 3.63, "Sc": 3.63}, "method": "Learned potentials made this structure. NEP89 quenched the two films, and PET-MAD relaxed them, and then, with every mass set to 25 u, melted the middle of the stack at 5000 K, held it at 3200 K for 4.5 ps, cooled it to 1400 K in 9 ps and then to 100 K, and relaxed it. r²SCAN at 500 eV (PAW, Γ point, dipole correction) then relaxed it for up to 12 steps, towards 0.12 eV/Å. Atoms tagged 0 stayed where the potentials put them, and those tagged 2 moved as one body. The undoped stacks' and crystalline oxides' values were calculated beforehand in the DFT code, with the same PAW files. A threshold shift is the vacuum step of a blank, which is the same stack with a layer of HfO₂, less this stack's.", "check_against_measurements": "This method missed its check: for six elements, differences between mean shifts were 0.32 V off, where 0.25 was allowed and predicting no change gives 0.44. That supports a large change's direction, and not its size. The other quantities are unchecked. No measured shift was compared for Hg. Measured with Sc alone, in other stacks: −0.05 V for a whole film of its oxide, with fixed charge taken out (Adachi et al., ECS Transactions 11(4), 157, 2007).", "limits": "There is no silicon channel, gate metal or fixed charge, and the layer was put at the interface by hand. The potentials have no explicit long-range electrostatics. PET-MAD's energies favour large dipoles more than r²SCAN's do, so it probably exaggerates differences between layers. The slab's free faces can set its gap. The melt's height is fixed by an assumed volume for each oxide, which the added thickness mostly repeats.", "note": "This is one small glass. Its step scatters from glass to glass by 0.6 to 1.2 V, depending on the layer, so only the mean of many is a prediction. A state's shares are as the DFT code divides it among the atoms, and another division would give other shares.", "zero_of_the_shifts": "The blank only adds HfO₂ to HfO₂, which should shift nothing, yet its vacuum step lies 0.26 ± 0.05 V from that of the stack with no layer, for an unknown cause. So the zero of these shifts is unsure by about that much, and those from the blank were mostly more negative than the measured ones.", "left_out_of_the_mean_because": "the gap was under 0.2 eV", "r2SCAN": {"vacuum_step_hafnia_less_silica_eV": -1.375, "slab_gap_eV": 0.028, "highest_filled_state_shares": {"O": 0.92, "Si": 0.0, "Hf": 0.03, "Hg": 0.04, "Sc": 0.01}, "lowest_empty_state_shares": {"O": 0.93, "Si": 0.01, "Hf": 0.02, "Hg": 0.03, "Sc": 0.02}, "threshold_shift_V": -0.487, "largest_force_left_eV_per_angstrom": 0.073, "dopants": {"Hg": {"effective_coordination_number": 1.58, "oxygen_bond_angstrom": 2.052, "share_of_its_oxygens_on_Si": 0.2, "share_of_its_oxygens_on_Hf": 0.6}, "Sc": {"effective_coordination_number": 5.09, "oxygen_bond_angstrom": 2.08, "share_of_its_oxygens_on_Si": 0.5, "share_of_its_oxygens_on_Hf": 0.56}}, "Si_O_Si_bridges": 43, "oxygens_on_one_Si": 10, "O_O_bonds": 0}, "structure_from_the_learned_potentials": {"cell_angstrom": [10.5, 10.5, 29.0], "elements": "O O O O Si O Si O O O O O Si O O Si Si Si O Si Si O O O Si O Si O O Si O O O Si O O O O O Si Si O O Si O O O O O Si Si O O O O O O Si Si O Si O O O Si Si O O Si O O Si O Hf Hf O O O O O O O O O O O O Hf O O Hf Hf O O O Hf Hf O O Hf O Hf Hf O Hf Hf Hf Hf O O Hf O Hf O O O O O O O O O O Hf O O O O Hf Hf Hf Hf O O O O Hf O Hf O O Hf O O O O O O Hg Sc Sc Hg Hg O Hg O O O O Sc O Sc", "tags": "010011110010000101000110111100010010000011101100100010111111000110101101212112222211122112221222111211121121112222121111211121222112122222212111111111111111111111", "positions_angstrom": [[7.958, 3.794, 7.716], [6.104, 8.591, 10.148], [5.118, 6.359, 5.416], [9.864, 5.05, 6.166], [2.84, 9.809, 9.615], [0.642, 2.888, 9.683], [3.34, 4.161, 11.251], [6.455, 10.214, 12.17], [9.252, 0.925, 7.868], [0.346, 1.408, 5.735], [3.42, 5.756, 11.383], [6.62, 9.999, 7.73], [1.799, 3.466, 8.679], [5.679, 4.941, 7.505], [5.818, 0.955, 5.557], [2.319, 8.476, 15.988], [1.825, 1.175, 6.412], [5.971, 8.683, 11.804], [1.164, 7.209, 6.623], [4.845, 2.131, 6.108], [5.746, 4.946, 5.872], [6.498, 3.64, 9.76], [9.244, 6.465, 12.918], [1.703, 10.051, 6.418], [0.914, 1.436, 10.341], [4.619, 8.293, 12.545], [8.016, 6.393, 11.914], [4.828, 3.587, 11.706], [5.318, 7.782, 7.746], [0.31, 5.913, 7.197], [3.46, 8.271, 6.071], [2.305, 3.485, 12.269], [8.858, 8.914, 8.897], [5.643, 9.071, 8.679], [2.455, 9.032, 10.985], [2.117, 8.838, 8.496], [7.311, 4.863, 5.408], [4.976, 3.59, 5.356], [1.847, 2.175, 7.7], [2.095, 8.552, 6.898], [9.448, 7.507, 9.515], [0.519, 1.45, 14.335], [8.045, 0.59, 10.272], [9.296, 1.217, 6.238], [0.14, 7.886, 10.544], [3.076, 3.788, 9.625], [4.357, 10.012, 8.997], [9.771, 6.56, 8.223], [8.375, 6.633, 10.343], [6.4, 3.652, 8.189], [5.002, 7.804, 6.146], [8.697, 2.614, 5.662], [8.791, 0.699, 12.939], [8.28, 0.032, 5.689], [0.051, 0.153, 9.841], [7.06, 2.329, 11.982], [1.462, 7.462, 12.837], [9.092, 10.498, 9.184], [7.601, 0.801, 11.833], [3.411, 7.329, 15.649], [6.719, 10.214, 6.093], [3.318, 1.574, 5.834], [5.481, 2.404, 7.618], [0.468, 1.682, 11.853], [10.434, 0.71, 13.033], [8.514, 4.124, 6.22], [2.4, 0.848, 9.968], [6.064, 8.851, 5.468], [6.386, 3.67, 11.355], [7.04, 7.599, 12.371], [1.253, 4.799, 7.93], [1.073, 8.545, 11.71], [6.278, 2.372, 21.82], [8.875, 9.462, 19.511], [7.742, 2.369, 23.213], [10.154, 7.595, 19.982], [7.345, 2.397, 17.967], [1.024, 5.872, 21.823], [1.025, 9.376, 21.82], [1.027, 2.375, 21.83], [9.0, 9.385, 21.622], [3.789, 7.626, 23.579], [5.01, 9.487, 18.005], [4.873, 2.286, 18.048], [3.632, 3.1, 15.2], [6.595, 4.117, 23.642], [3.752, 9.386, 21.624], [8.798, 2.431, 19.515], [0.864, 7.659, 15.968], [3.787, 4.124, 23.59], [5.165, 7.62, 22.114], [7.747, 5.869, 23.212], [1.458, 4.074, 16.2], [1.35, 7.625, 23.632], [9.003, 2.373, 21.631], [5.159, 0.622, 22.112], [3.118, 5.241, 15.947], [10.169, 0.69, 19.995], [7.526, 9.657, 17.981], [10.409, 0.625, 22.115], [4.909, 7.48, 19.736], [6.435, 7.902, 18.043], [3.553, 9.232, 19.408], [6.6, 7.62, 23.638], [3.527, 5.817, 19.393], [6.23, 0.691, 18.48], [7.747, 9.374, 23.209], [3.439, 2.258, 19.458], [7.647, 0.704, 19.912], [10.102, 2.398, 17.984], [2.497, 5.872, 23.209], [6.274, 9.371, 21.824], [2.496, 2.373, 23.217], [9.034, 4.124, 23.586], [10.145, 4.113, 19.978], [1.343, 0.622, 23.641], [2.416, 0.408, 19.596], [2.104, 2.238, 17.949], [2.34, 7.57, 19.696], [4.916, 4.163, 19.99], [9.034, 0.621, 23.587], [7.723, 7.732, 19.617], [2.387, 4.093, 19.624], [8.701, 5.869, 19.493], [6.592, 0.622, 23.638], [2.169, 5.922, 17.807], [3.785, 0.625, 23.586], [1.346, 4.126, 23.644], [10.412, 7.625, 22.11], [6.143, 4.051, 18.394], [0.81, 7.531, 18.244], [10.411, 4.122, 22.118], [7.622, 4.113, 19.835], [9.002, 5.875, 21.626], [9.039, 7.626, 23.579], [3.754, 5.87, 21.626], [2.496, 9.377, 23.207], [3.752, 2.377, 21.632], [5.159, 4.118, 22.117], [10.085, 5.83, 18.019], [6.276, 5.868, 21.827], [0.917, 4.009, 18.13], [7.117, 5.833, 18.078], [4.909, 0.608, 20.026], [10.14, 4.396, 14.201], [4.64, 5.444, 14.322], [2.468, 9.761, 15.041], [7.055, 7.913, 16.18], [3.049, 1.147, 15.344], [0.828, 0.693, 18.325], [1.347, 3.418, 14.026], [8.246, 3.702, 14.497], [6.006, 6.727, 15.046], [2.366, 8.965, 17.582], [5.723, 3.285, 14.776], [0.366, 9.71, 12.592], [4.564, 5.212, 17.593], [10.319, 9.378, 18.102], [7.187, 4.951, 11.971], [3.424, 6.741, 13.034], [2.058, 5.456, 14.195], [0.262, 6.409, 14.188]]}, "structure_after_r2SCAN": {"cell_angstrom": [10.5, 10.5, 29.0], "elements": "O O O O Si O Si O O O O O Si O O Si Si Si O Si Si O O O Si O Si O O Si O O O Si O O O O O Si Si O O Si O O O O O Si Si O O O O O O Si Si O Si O O O Si Si O O Si O O Si O Hf Hf O O O O O O O O O O O O Hf O O Hf Hf O O O Hf Hf O O Hf O Hf Hf O Hf Hf Hf Hf O O Hf O Hf O O O O O O O O O O Hf O O O O Hf Hf Hf Hf O O O O Hf O Hf O O Hf O O O O O O Hg Sc Sc Hg Hg O Hg O O O O Sc O Sc", "tags": "010011110010000101000110111100010010000011101100100010111111000110101101212112222211122112221222111211121121112222121111211121222112122222212111111111111111111111", "positions_angstrom": [[7.958, 3.794, 7.716], [6.134, 8.58, 10.14], [5.118, 6.359, 5.416], [9.864, 5.05, 6.166], [2.855, 9.777, 9.608], [0.696, 2.884, 9.751], [3.448, 4.129, 11.078], [6.461, 10.168, 12.196], [9.252, 0.925, 7.868], [0.346, 1.408, 5.735], [3.605, 5.706, 11.242], [6.62, 9.999, 7.73], [1.799, 3.466, 8.679], [5.679, 4.941, 7.505], [5.818, 0.955, 5.557], [2.415, 8.039, 15.693], [1.825, 1.175, 6.412], [6.03, 8.632, 11.782], [1.164, 7.209, 6.623], [4.845, 2.131, 6.108], [5.746, 4.946, 5.872], [6.543, 3.622, 9.753], [9.25, 6.213, 12.828], [1.703, 10.051, 6.418], [0.951, 1.416, 10.371], [4.683, 8.17, 12.492], [8.0, 6.31, 11.848], [4.823, 3.416, 11.612], [5.318, 7.782, 7.746], [0.31, 5.913, 7.197], [3.46, 8.271, 6.071], [2.28, 3.532, 12.005], [8.858, 8.914, 8.897], [5.643, 9.071, 8.679], [2.493, 8.984, 10.983], [2.117, 8.838, 8.496], [7.311, 4.863, 5.408], [4.976, 3.59, 5.356], [1.847, 2.175, 7.7], [2.095, 8.552, 6.898], [9.438, 7.495, 9.49], [0.518, 1.138, 14.361], [7.935, 0.559, 10.198], [9.296, 1.217, 6.238], [0.172, 7.803, 10.49], [3.16, 3.76, 9.493], [4.357, 10.012, 8.997], [9.771, 6.56, 8.223], [8.356, 6.61, 10.301], [6.4, 3.652, 8.189], [5.002, 7.804, 6.146], [8.697, 2.614, 5.662], [8.852, 0.614, 12.784], [8.28, 0.032, 5.689], [-0.035, 0.21, 9.943], [7.088, 2.283, 11.973], [1.547, 7.241, 12.714], [9.061, 10.503, 9.171], [7.591, 0.748, 11.771], [3.514, 6.914, 15.289], [6.719, 10.214, 6.093], [3.318, 1.574, 5.834], [5.481, 2.404, 7.618], [0.686, 1.56, 11.969], [10.464, 0.491, 13.008], [8.514, 4.124, 6.22], [2.397, 0.806, 9.954], [6.064, 8.851, 5.468], [6.386, 3.602, 11.329], [7.144, 7.588, 12.364], [1.253, 4.799, 7.93], [1.132, 8.39, 11.657], [6.408, 1.705, 21.427], [9.0, 8.817, 19.137], [7.872, 1.702, 22.82], [10.273, 6.929, 19.588], [7.485, 1.729, 17.584], [1.154, 5.205, 21.43], [1.155, 8.709, 21.427], [1.157, 1.708, 21.437], [9.13, 8.718, 21.229], [3.919, 6.959, 23.186], [5.144, 8.805, 17.622], [5.003, 1.643, 17.637], [3.723, 2.678, 14.808], [6.725, 3.45, 23.249], [3.882, 8.719, 21.23], [8.917, 1.756, 19.134], [0.976, 7.202, 15.666], [3.917, 3.457, 23.197], [5.295, 6.953, 21.72], [7.877, 5.202, 22.819], [1.592, 3.475, 15.819], [1.48, 6.958, 23.239], [9.133, 1.706, 21.238], [5.289, -0.045, 21.719], [3.277, 4.741, 15.63], [10.284, 0.036, 19.59], [7.645, 8.978, 17.599], [10.539, -0.042, 21.722], [5.055, 6.822, 19.346], [6.569, 7.223, 17.757], [3.695, 8.63, 19.052], [6.73, 6.953, 23.245], [3.663, 5.19, 19.036], [6.359, 0.027, 18.083], [7.877, 8.707, 22.816], [3.586, 1.637, 19.071], [7.757, 0.034, 19.518], [10.251, 1.758, 17.617], [2.627, 5.205, 22.816], [6.404, 8.704, 21.43], [2.626, 1.706, 22.824], [9.165, 3.457, 23.193], [10.267, 3.47, 19.571], [1.473, -0.045, 23.248], [2.538, -0.178, 19.2], [2.258, 1.63, 17.503], [2.484, 6.945, 19.334], [5.033, 3.498, 19.576], [9.164, -0.046, 23.194], [7.842, 7.07, 19.278], [2.505, 3.463, 19.223], [8.85, 5.204, 19.12], [6.722, -0.045, 23.245], [2.311, 5.336, 17.415], [3.915, -0.042, 23.193], [1.476, 3.459, 23.251], [10.542, 6.958, 21.717], [6.289, 3.392, 18.004], [0.948, 6.914, 17.91], [10.541, 3.454, 21.725], [7.745, 3.456, 19.438], [9.132, 5.208, 21.233], [9.169, 6.959, 23.186], [3.884, 5.203, 21.233], [2.626, 8.71, 22.814], [3.882, 1.71, 21.238], [5.289, 3.451, 21.724], [10.245, 5.185, 17.628], [6.406, 5.201, 21.434], [1.007, 3.381, 17.814], [7.275, 5.181, 17.696], [5.024, -0.045, 19.612], [10.188, 4.085, 14.102], [4.7, 5.074, 14.009], [2.494, 9.362, 14.8], [7.412, 7.146, 15.895], [3.096, 0.747, 15.086], [0.957, 0.039, 17.924], [1.352, 3.039, 13.74], [8.326, 3.37, 14.513], [6.161, 6.209, 14.747], [2.474, 8.442, 17.287], [5.837, 2.801, 14.648], [0.362, 9.498, 12.56], [4.715, 4.626, 17.214], [10.436, 8.737, 17.734], [7.093, 4.932, 11.952], [3.527, 6.606, 12.962], [2.089, 5.054, 13.984], [0.333, 6.105, 13.992]]}, "run_times": ["melt and quench of 2 cells with the learned potential PET-MAD, 64 runs (162 atoms): 2,800 to 8,957 s each on 4 vCPUs (AMD EPYC, Intel Xeon).", "r²SCAN relaxation, 122 runs (162 atoms): 133 to 1,452 s each on 16 vCPUs (AMD EPYC, Intel Xeon).", "HSE06 single point, 2 runs (162 atoms): 422 to 810 s each on 16 vCPUs (AMD EPYC, Intel Xeon)."]}